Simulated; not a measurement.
{"formula": "La3NiPt8", "space_group": "Cm", "property": "orbital make-up of the electronic states", "method": {"name": "r²SCAN, with Löwdin's projections of the states", "program": "our DFT code", "known_error": "In our tests on 61 crystals, our DFT code and VASP agreed within 0.05 eV on a centre and 1 point on a share nine times in ten, but another choice of orbitals often changes a share by 10 to 60% of itself, and typically moves a centre by 0.1 eV, or by 0.3 for an early metal's d and 0.7 for a metal's p."}, "notes": ["Our DFT code projects the states on free atoms' orbitals, made orthogonal by Löwdin's method, and our own script averages over energy, so counts and shares are approximate.", "A shell's centre is the mean energy of the middle 80% of its filled states, over all its element's atoms, and its marks are the means around their 10% and 90% points. Its count includes its share of the bonds, so a formally empty shell has one too.", "Energies are from the Fermi level, and states are counted down to −12 eV, or −17 for La 5d. A shell may have gaps between its marks, so its centre is a mean and needn't be a level. Weight in a distant band can pull a mark far out, and the centre too.", "Densities of states are of both spins, and are converged to about 5%, except beside narrow peaks and in dips. Those at the Fermi level are averaged over about 0.1 eV, so beside a steep edge they take in its tail.", "The rest of the states lies in shells that aren't named, such as most elements' outer s, or in no orbital, as between the atoms. Most metals' empty p shells aren't projected on, so their neighbours' counts and shares take in part of that weight.", "The d shell of La is wide enough to take in part of the neighbours' states, so its weight in the filled states and at the Fermi level can be too high.", "The f shell of La is empty in the free atom, so its count is mixed in from other states, and its weight in the filled states and at the Fermi level depends much on the projection.", "These states are calculated without spin–orbit coupling, which would split Pt 5d.", "The remaining notes are on the crystal's structure and ground state.", "r²SCAN can give a metal moments that are too large, or that the real one lacks, and can choose the wrong order."], "caution": "The crystal's structure or ground state is in some doubt; see the notes after the results.", "values": {"filled_shells": {"La 5d": {"electrons_per_atom": 2.2, "centre_eV": -3.33, "lower_mark_eV": -5.9, "upper_mark_eV": -0.5}, "La 4f": {"electrons_per_atom": 0.2, "centre_eV": -2.51, "lower_mark_eV": -4.9, "upper_mark_eV": -0.5}, "Ni 3d": {"electrons_per_atom": 8.8, "centre_eV": -1.63, "lower_mark_eV": -3.4, "upper_mark_eV": -0.6}, "Pt 5d": {"electrons_per_atom": 8.9, "centre_eV": -3.41, "lower_mark_eV": -5.5, "upper_mark_eV": -1.4}}, "states_at_the_fermi_level_per_eV_per_atom": 0.6, "mean_states_per_eV_per_atom_in_ranges_from_the_fermi_level": {"−1.5 to 0 eV": 0.82, "−0.3 to 0 eV": 0.7, "0 to 0.3 eV": 0.51, "0 to 1.5 eV": 0.5}, "shares_at_the_fermi_level_percent": {"Pt 5d": 45, "La 5d": 18, "Ni 3d": 11, "La 4f": 2, "the rest": 24}, "states_at_the_fermi_level_per_eV_per_atom_of_its_element": {"La 5d": 0.43, "La 4f": 0.054, "Ni 3d": 0.79, "Pt 5d": 0.4}}, "structure": {"cell": {"a": 9.427, "b": 5.492, "c": 9.511, "beta": 110.26}, "sites": [["La", "2a", 0, 0, 0], ["La", "2a", 0.1375, 0, 0.3904], ["La", "2a", 0.5384, 0, 0.564], ["Ni", "2a", 0.6189, 0, 0.9575], ["Pt", "2a", 0.0883, 0, 0.7076], ["Pt", "2a", 0.3305, 0, 0.9564], ["Pt", "2a", 0.5715, 0, 0.2177], ["Pt", "2a", 0.8318, 0, 0.4587], ["Pt", "4b", 0.3157, 0.2516, 0.2001], ["Pt", "4b", 0.3407, 0.2455, 0.7111]], "relaxed_in": "r²SCAN", "starting_structure": "a calculated one from the Alexandria database"}, "ground_state": {"method": "r²SCAN", "program": "our DFT code", "energy_above_hull_meV_per_atom": 78, "magnetic_order": "antiferromagnetic", "kind_of_order_is_decided_in_this_method": false}, "notes_on_the_results": {"notes": ["Within 1.5 eV of the Fermi level the density of states, per eV and atom and averaged over about 0.1 eV, is highest (1.61) at the lower end of that range. Within 1.5 eV of the Fermi level it is lowest (0.42) at +0.55 eV.", "The remaining notes are on the crystal's structure and ground state.", "The crystal's relaxation began in space group R3m with 12 atoms in the primitive cell, and didn't keep that symmetry.", "The magnetic order is undecided, since the lowest states are too close to rank with confidence."]}, "run_times": {"this_property": ["Our DFT code, r²SCAN single point with density of states (24 atoms, 112 k-points, 768-point k-mesh for the density of states, spin-polarised): 13 min on 16 vCPUs (AMD EPYC)."]}}